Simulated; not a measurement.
{"formula": "CdSn2F6·6H2O", "space_group": "P-1", "property": "Mössbauer parameters", "of": {"nucleus": "119Sn"}, "method": {"name": "r²SCAN+rVV10", "program": "dft", "known_error": "In our tests its isomer shifts missed 27 measured ones by 0.12 mm/s on average, and its splittings were typically a quarter off, and too large for tin(II)."}, "notes": ["The parameters are for atoms at rest. Velocities are for the γ ray of 23.87 keV. The splitting has the sign of eQVzz, for the excited level's tabulated quadrupole moment Q of −132 mb (Stone, IAEA, INDC(NDS)-0833, 2021).", "The isomer shift is against CaSnO₃ or SnO₂, from the density at the nucleus by a straight line that is fitted to the measured shifts of 27 sites. How well it ranks similar crystals hasn't been tested.", "Spin–orbit coupling is left out, which can move the gradients at and beside Sn. In our tests it moved some heavy elements' by next to nothing, and Bi's in Bi₂Se₃ by over half.", "The remaining notes are on the crystal's structure and ground state.", "In a crystal of molecules, the gap in r²SCAN+rVV10 was typically 35 to 45% narrower than by G₀W₀ in our tests."], "structure": {"cell": {"a": 6.562, "b": 7.064, "c": 7.031, "alpha": 78.27, "beta": 80.32, "gamma": 69.72}, "sites": [["Cd", "1a", 0, 0, 0], ["Sn", "2i", 0.3437, 0.3284, 0.3815], ["O", "2i", 0.1855, 0.8295, 0.2629], ["O", "2i", 0.2208, 0.7404, 0.8233], ["O", "2i", 0.2242, 0.1859, 0.8744], ["H", "2i", 0.0933, 0.7938, 0.3803], ["H", "2i", 0.1297, 0.7149, 0.7399], ["H", "2i", 0.2578, 0.264, 0.9586], ["H", "2i", 0.2583, 0.6181, 0.9243], ["H", "2i", 0.2671, 0.9076, 0.2988], ["H", "2i", 0.3632, 0.0994, 0.8163], ["F", "2i", 0.0301, 0.3004, 0.4165], ["F", "2i", 0.2993, 0.4131, 0.0884], ["F", "2i", 0.4298, 0.0341, 0.3157]], "relaxed_in": "r²SCAN+rVV10", "starting_structure": "a calculated one from the Materials Project"}, "values": {"sites": {"Sn": {"isomer_shift_mm_per_s": 3.33, "quadrupole_splitting_mm_per_s": 2.14, "Vzz_1e21_V_per_m2": -25.8, "asymmetry": 0.1, "Vzz_axis": "at 48° to its shortest bond (to F)"}}}, "ground_state": {"method": "r²SCAN+rVV10", "program": "dft", "energy_above_hull_meV_per_atom": 0, "magnetic_order": "none"}, "notes_on_the_results": {"notes": ["By Löwdin's projections, Sn's valence shell holds 1.78 s and 1.12 p electrons, of which the p orbital along the axis of Vzz holds 0.54 electrons, and the two across it 0.29 each on average. These counts move charge from anions to cations, so they compare only between sites with like neighbours, and to about 0.03 electron. In our tests such counts followed large changes of a gradient, but not always those of about 10%. In a few test crystals an s electron was worth about +3.6 mm/s of shift, and a p electron −0.4."]}, "run_times": {"this_property": ["r²SCAN+rVV10 single point with electric field gradients (27 atoms, 144 k-points): 16 s on 16 vCPUs (AMD EPYC).", "r²SCAN+rVV10 single point (27 atoms, 144 k-points): 22 s on 16 vCPUs (AMD EPYC).", "Together these used 10 vCPU-minutes."]}}